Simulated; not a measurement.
{"formula": "SrIr2P2", "space_group": "P3_221", "property": "orbital make-up of the electronic states", "method": {"name": "r²SCAN, with Löwdin's projections of the states", "program": "our DFT code", "known_error": "In our tests on 61 crystals, our DFT code and VASP agreed within 0.05 eV on a centre and 1 point on a share nine times in ten, but another choice of orbitals often changes a share by 10 to 60% of itself, and typically moves a centre by 0.1 eV, or by 0.3 for an early metal's d and 0.7 for a metal's p."}, "notes": ["Our DFT code projects the states on free atoms' orbitals, made orthogonal by Löwdin's method, and our own script averages over energy, so counts and shares are approximate.", "A shell's centre is the mean energy of the middle 80% of its filled states, over all its element's atoms, and its marks are the means around their 10% and 90% points. Its count includes its share of the bonds, so a formally empty shell has one too.", "Energies are from the valence-band top, and states are counted down to −12 eV, or −17 for P 3p. A shell may have gaps between its marks, so its centre is a mean and needn't be a level. Weight in a distant band can pull a mark far out, and the centre too.", "The shares of the highest filled and the lowest empty state are means over any states that are degenerate with them. Those within 0.3 eV can differ, since a flatter band nearby can outweigh that state.", "The rest of the states lies in shells that aren't named, such as most elements' outer s, or in no orbital, as between the atoms. Most metals' empty p shells aren't projected on, so their neighbours' counts and shares take in part of that weight.", "The empty d shell of Sr is projected on for the shares, and not for the counts.", "The d shell of Sr is wide enough to take in part of the neighbours' states, so its weight in the filled states can be too high.", "These states are calculated without spin–orbit coupling, which would split Ir 5d, and could mix or swap the make-up of the band edges.", "The remaining notes are on the crystal's structure and ground state.", "The ground state's two gaps alone don't show whether spin–orbit coupling has inverted the bands.", "With spin–orbit coupling a gap in r²SCAN is usually too narrow, unless the bands are inverted, so it needn't be nearer the real one than the gap without."], "caution": "The crystal's structure or ground state is in some doubt; see the notes after the results.", "values": {"filled_shells": {"Ir 5d": {"electrons_per_atom": 8.1, "centre_eV": -3.59, "lower_mark_eV": -6.4, "upper_mark_eV": -1.5}, "P 3p": {"electrons_per_atom": 3.7, "centre_eV": -4.85, "lower_mark_eV": -7.1, "upper_mark_eV": -1.3}}, "shares_within_0.3_eV_of_the_valence_band_top_percent": {"Ir 5d": 42, "P 3p": 29, "Sr 4d": 17, "the rest": 11}, "shares_within_0.3_eV_of_the_conduction_band_bottom_percent": {"Ir 5d": 45, "P 3p": 30, "Sr 4d": 9, "the rest": 15}, "shares_of_the_highest_filled_state_percent": {"Ir 5d": 42, "P 3p": 28, "Sr 4d": 19, "the rest": 10}, "shares_of_the_lowest_empty_state_percent": {"Ir 5d": 46, "P 3p": 36, "Sr 4d": 8, "the rest": 10}}, "structure": {"cell": {"a": 6.73, "c": 7.109}, "sites": [["Sr", "3a", 0.3997, 0, "2/3"], ["Ir", "3a", 0.8706, 0, "2/3"], ["Ir", "3b", 0.4902, 0, "1/6"], ["P", "6c", 0.1233, 0.784, 0.0421]], "relaxed_in": "r²SCAN", "starting_structure": "a calculated one from the Materials Project"}, "ground_state": {"method": "r²SCAN", "program": "our DFT code", "energy_above_hull_meV_per_atom": 0, "magnetic_order": "none"}, "notes_on_the_results": {"notes": ["The remaining notes are on the crystal's structure and ground state.", "In r²SCAN, a gap as narrow as this crystal's is often half the real one, or less."]}, "run_times": {"this_property": ["Our DFT code, r²SCAN single point with density of states, 2 runs (15 atoms, 100 k-points, 800-point k-mesh for the density of states): 27 to 58 s each on 16 vCPUs.", "Of these, the runs added for the analysis of the shells used 15 vCPU-minutes.", "Of these, the runs added for the analysis of the band edges used 7.2 vCPU-minutes."]}}